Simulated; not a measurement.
{"formula": "CsLiCl2", "space_group": "P4/nmm", "property": "effective masses", "method": {"name": "r²SCAN+rVV10 without spin–orbit coupling or phonons, as the bare bands' conductivity masses, averaged over each edge's carriers at 300 K", "program": "The DFT code and BoltzTraP2 26.3.1", "known_error": "In our tests against HSE06 with spin–orbit coupling, r²SCAN's mean masses were 8% off for the electrons of 12 semiconductors and 13% off for the holes of nine, which were mostly too light."}, "notes": ["A carrier's mass is the harmonic mean over directions.", "The distance to the next band is the least at one k-point, among the states within 0.1 eV of the edge.", "Spin–orbit coupling splits a degenerate valence top, and can make the holes' density-of-states mass lighter.", "Values are capped at 50 mₑ. A heavier mass is only rough, and the interpolation's noise can make it far too light.", "The remaining notes are on the crystal's structure and ground state.", "The gap of a halide in r²SCAN+rVV10 is typically 25 to 35% too narrow, by our tests."], "structure": {"origin_choice": 2, "cell": {"a": 4.866, "c": 9.348}, "sites": [["Cs", "2c", 0.25, 0.25, 0.3018], ["Li", "2c", 0.25, 0.25, 0.919], ["Cl", "2a", 0.75, 0.25, 0], ["Cl", "2c", 0.25, 0.25, 0.6695]], "relaxed_in": "r²SCAN+rVV10", "starting_structure": "a calculated one from the Materials Project"}, "values": {"electron_mass_mₑ": 0.44, "electron_masses_by_direction_mₑ": {"in the ab plane": 0.42, "along c": 0.48}, "electron_density_of_states_mass_mₑ": 0.44, "effective_density_of_conduction_states_at_300_K_per_cm3": 7.3e+18, "conduction_bottom_at": "Γ", "distance_to_the_next_conduction_band_eV": 0.06, "hole_mass_mₑ": 1.2, "hole_masses_by_direction_mₑ": {"in the ab plane": 0.83, "along c": "over 50"}, "hole_density_of_states_mass_mₑ": 5.8, "effective_density_of_valence_states_at_300_K_per_cm3": 3.5e+20, "valence_top_at": "A", "distance_to_the_next_valence_band_eV": 0.0}, "ground_state": {"method": "r²SCAN+rVV10", "program": "dft", "energy_above_hull_meV_per_atom": 3, "magnetic_order": "none"}, "notes_on_the_results": {"notes": ["Holes, whose edge lies at A: 0.83 mₑ in the ab plane and over 230 along c, with a harmonic mean of 1.24. Their density-of-states mass, with all bands and valleys, is 5.82 mₑ. Two bands meet at the edge."]}, "run_times": {"this_property": ["r²SCAN+rVV10 single point with band energies, 2 runs (8 atoms, 75 k-points): 7 s (bands at 1 k-point) and 9 s (bands at 32 k-points) on 4 vCPUs (AMD EPYC).", "r²SCAN+rVV10 single point with band energies, 5 runs (8 atoms, 75 k-points): from 9 s (bands at 154 k-points) to 10 s (bands at 320 k-points) on 16 vCPUs (AMD EPYC), summing to 47 s.", "BoltzTraP2, band interpolation and Boltzmann transport (8 atoms, 8 bands, 650 irreducible k-points): 18 s on 4 vCPUs (AMD EPYC).", "Together these used 15 vCPU-minutes."]}}